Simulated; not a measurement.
{"formula": "Fe3Al2Si4", "space_group": "Cmcm", "property": "relaxed structure and ground state", "method": {"name": "rev-vdW-DF2", "program": "VASP 6.6.1", "in_general": "The crystal is relaxed with density functional theory in VASP, a plane-wave PAW code, using rev-vdW-DF2, a nonlocal van der Waals functional, with spin. DFT starts from a learned potential's guess (PET-MAD or PET-OMat) where that lies near the starting structure, and from the starting structure too where the guess goes far. A few collinear magnetic orders are tried wherever a moment survives, and the relaxation keeps the starting symmetry unless such an order lowers it. All this is at 0 K, for perfectly ordered crystals, without zero-point energy, spin–orbit coupling or a Hubbard U. VASP gives the energies, forces and stresses, and our own optimiser moves the atoms and the cell, with the stress corrected for the finite cutoff."}, "values": {"volume_Å3_per_atom": 12.39, "density_g_per_cm3": 4.97, "formation_energy_eV_per_atom": -0.433, "band_gap_eV": 0.0, "magnetic_order": "none"}, "structure": {"cell": {"a": 3.641, "b": 12.187, "c": 10.054}, "sites": [["Fe", "4c", 0, 0.1469, 0.25], ["Fe", "8f", 0, 0.3503, 0.1256], ["Al", "8f", 0, 0.443, 0.6092], ["Si", "4c", 0, 0.7587, 0.25], ["Si", "4c", 0, 0.9542, 0.25], ["Si", "8f", 0, 0.1801, 0.0137]], "relaxed_in": "rev-vdW-DF2", "starting_structure": "a measured one from the Crystallography Open Database", "before_relaxation": {"space_group": "Cmcm", "cell": {"a": 3.669, "b": 12.385, "c": 10.147}, "sites": [["Fe", "4c", 0, 0.1472, 0.25], ["Fe", "8f", 0, 0.351, 0.1254], ["Al", "8f", 0, 0.4425, 0.6086], ["Si", "4c", 0, 0.7604, 0.25], ["Si", "4c", 0, 0.9552, 0.25], ["Si", "8f", 0, 0.1809, 0.015]]}}, "measured": ["Measured at 293 K: a = 3.669 Å, b = 12.385 Å and c = 10.147 Å (Yanson et al., Acta Crystallographica C, 1996; COD 2005762). The relaxed volume is 3.2% smaller. In the measured cell, the relaxed fractional coordinates put every atom within 0.03 Å of its measured place."], "notes_on_the_results": {"notes": ["Relaxed Fe₃Al₂Si₄: space group Cmcm, 18 atoms in the primitive cell, 12.39 Å³ per atom, 4.97 g/cm³", "Neighbours: Fe1 has 5 Si (2 at 2.27, 1 at 2.35 and 2 at 2.41 Å), 4 Al at 2.55 Å and 2 Fe at 2.78 Å. Fe2 has 7 Si at 2.33 to 2.55 Å, 2 Fe at 2.50 and 2.78 Å and 2 Al at 2.53 and 2.62 Å. Al has 4 Fe (1 at 2.53, 2 at 2.55 and 1 at 2.62 Å), 5 Si (2 at 2.55, 2 at 2.63 and 1 at 2.84 Å) and 2 Al at 2.60 and 2.83 Å. Si1 has 6 Fe (2 at 2.27 and 4 at 2.47 Å), 3 Si (1 at 2.38 and 2 at 2.75 Å) and 2 Al at 2.84 Å. Si2 has 5 Fe (1 at 2.35 and 4 at 2.55 Å), 1 Si at 2.38 Å and 4 Al at 2.63 Å. Si3 has 4 Fe (2 at 2.33, 1 at 2.36 and 1 at 2.41 Å), 3 Si (2 at 2.51 and 1 at 2.75 Å) and 2 Al at 2.55 Å.", "Formation energy: −0.433 eV per atom, from ferromagnetic bcc Fe (space group Im-3m), fcc Al (space group Fm-3m) and Si (space group Fd-3m).", "Magnetism: no moments. No lower state came from starting with parallel or opposed spins.", "Band gap (rev-vdW-DF2): none, so it is a metal. Its electrons could fill whole bands, but these overlap the next by at least 1.43 eV. The density of states at the Fermi level, averaged over about 0.1 eV, is 0.24 per eV per atom."]}, "run_times": {"this_calculation": ["VASP, rev-vdW-DF2 single point, 20 runs: from 65 s (18 atoms, 108 k-points, light settings) to 15 min (36 atoms, 72 k-points, spin-polarised, light settings) on 32 vCPUs, summing to 83 min.", "The learned potential PET-OMat, finite-difference Hessian to precondition DFT's relaxation (18 atoms): 13 s on 4 vCPUs (AMD EPYC).", "VASP, rev-vdW-DF2 relaxation (18 atoms, 96 k-points, 4 steps): 4.1 min on 32 vCPUs (Intel Xeon).", "VASP, rev-vdW-DF2 single point with band energies (18 atoms, 192 k-points, bands at 131 k-points): 4.4 min on 32 vCPUs (AMD EPYC).", "Together these used 49 vCPU-hours."]}}